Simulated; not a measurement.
{"formula": "Cu3Mn4S8", "space_group": "Cm", "property": "magnetic moments under pressure", "method": {"name": "r²SCAN, from cells of slightly less and more volume with the shape and atoms relaxed, at 0 K", "program": "dft", "known_error": "In our tests of r²SCAN on three strongly magnetic metals, the net moment's fall with pressure was within 12% of the measured one in two of them, but three times too small in YFe₂, and in 29 crystals whose d ln m/d ln V was 1 or more, another meta-GGA found no magnetic order in half, and typically differed by a factor of two in the rest."}, "notes": ["The remaining notes are on the crystal's structure and ground state.", "Without a U, r²SCAN can turn an insulating sulfide or selenide with moments into a metal, as r²SCAN did GaV₄S₈ in our tests, though most such metals had no gap in HSE06 either.", "r²SCAN can give a metal moments that are too large, or that the real one lacks, and can choose the wrong order."], "caution": "The crystal's structure or ground state is in some doubt; see the notes after the results.", "structure": {"cell": {"a": 13.148, "b": 6.791, "c": 6.96, "beta": 121.17}, "sites": [["Cu", "2a", 0, 0, 0], ["Cu", "4b", 0.2436, 0.261, 0.4892], ["Mn", "2a", 0.3365, 0, 0.0766], ["Mn", "2a", 0.8046, 0, 0.0466], ["Mn", "4b", 0.0668, 0.2521, 0.5749], ["S", "2a", 0.1091, 0, 0.3778], ["S", "2a", 0.1087, 0, 0.8399], ["S", "2a", 0.5907, 0, 0.8269], ["S", "2a", 0.5928, 0, 0.3586], ["S", "4b", 0.3494, 0.2553, 0.3236], ["S", "4b", 0.3562, 0.257, 0.8681]], "relaxed_in": "r²SCAN", "starting_structure": "a guess, made by putting other elements into another crystal's structure, and relaxing or resizing it with learned potentials"}, "values": {"log_moment_slope_with_log_volume": 0.5, "hydrostatic_bulk_modulus_GPa": 65.9}, "ground_state": {"method": "r²SCAN", "program": "dft", "energy_above_hull_meV_per_atom": 42, "magnetic_order": "ferromagnetic", "kind_of_order_is_decided_in_this_method": false}, "notes_on_the_results": {"notes": ["With 2% less and more volume (steps of 0.02 in ln V), and the shape and atoms relaxed, in the same magnetic order, the pressure changes by +1.37 and −1.27 GPa, which is a bulk modulus of 65.9 GPa. Each 1% of volume changes a by 0.43%, b by 0.23% and c by 0.18%, and the angles too.", "The integral of the spin density's size, which is 1.16 μB per atom, changes by −1.01% when squeezed and by +1.00% when stretched, so d ln m/d ln V is 0.50. The net moment doesn't change.", "The remaining notes are on the crystal's structure and ground state.", "The crystal's relaxation began in space group R3m with 15 atoms in the primitive cell, and didn't keep that symmetry.", "The magnetic order is undecided, since the lowest states are too close to rank with confidence."]}, "run_times": {"this_property": ["r²SCAN relaxation in a fixed cell, 9 runs (15 atoms, 336 k-points, spin-polarised): from 79 s to 5.8 min (both of those: 3 steps) on 16 vCPUs (Intel Xeon), summing to 27 min."]}}